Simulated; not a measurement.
{"material": "amorphous Zr₀.₈Lu₀.₂O₁.₉ on GaN", "family": "amorphous insulators on GaN and silicon carbide", "design": {"channel": "GaN", "host": "Zr", "guest": "Lu", "share": 0.2, "nitrogen": 0}, "what": "one cell of amorphous Zr₀.₈Lu₀.₂O₁.₉", "formula": "Lu6Zr24O57", "method": "Quenched from the melt with the learned potential PET-MAD, which also gave the vibrations, and relaxed with its cell in r²SCAN (our DFT code). The gap with vibrations is from one snapshot, so its difference from the gap at rest is noisy. A gap is at Γ. It passes over one filled level for every 20 anions, and up to as many empty ones that are spread over fewer than ten atoms. The optical permittivity is from r²SCAN in VASP.", "check_against_measurements": {"summary": "Barriers for holes were compared with 18 photoemission values from three groups, mostly of simple oxides on GaN. A change of insulator within one group's values was 0.63 eV off, against 1.03 eV for predicting no change, but among the metal oxides alone it was hardly better than predicting no change. Barriers for electrons failed the same check (1.6 eV off, no better than no change), and oxynitrides, the interface's own dipole and the other properties are unchecked.", "properties": {"barrier for holes": {"bar": "missed, with an error in a change of 0.63 eV, where 0.5 was allowed and predicting no change gives 1.03", "least_change_taken_as_resolved": "0.65 eV"}}, "failed": {"barrier for electrons": "an error in a change of 1.63 eV, against a bar of 0.50 and 1.60 for predicting no change"}}, "known_limit": "Against 12 measured cases on GaN and SiC, ten of this method's conduction edges were within about 0.8 eV, as often high as low. MgO's was about 3 eV too low, and that of an oxide of Al and Ti 1.5 eV too high. So a change in the barrier for electrons between insulators was no better than predicting none.", "caveats": ["By our own rule, a cell is partly crystallised if its cations' strongest Bragg peak is over half a perfect crystal's. Glassy ones have 0.15 to 0.4 of it, and some lie between.", "The hybrid's gaps of these glasses can miss those of real films by about 2 eV either way. Silica's is 9.9 eV against a measured 8.9 (Afanas'ev and Stesmans, 2000), and MgO's barriers on GaN are 2.3 eV for holes and 0.1 for electrons, against a measured 1.2 and 2.8 (Supardan and colleagues, 2019)."], "quench_ps": 13.8, "partly_crystallised": false, "density_g_cm3": 6.18, "optical_permittivity_zz": 4.548, "gap_ev": {"r2scan": 4.048, "hse06": 5.144, "dielectric_dependent_pbe0": 5.626, "dielectric_dependent_pbe0_with_vibrations": 5.475}, "cations": {"Lu": {"anions_around": 7.333, "median_bond_angstrom": 2.292}, "Zr": {"anions_around": 6.667, "median_bond_angstrom": 2.132}}, "largest_force_left_ev_angstrom": 0.057, "structure_from_learned_potential": {"lattice_angstrom": [[10.378, 0.0, 0.0], [0.0, 10.378, 0.0], [0.0, 0.0, 10.378]], "sites_fractional": [["Zr", 0.41, 0.0645, 0.1447], ["O", 0.366, 0.2507, 0.1819], ["Zr", 0.4535, 0.5663, 0.2606], ["Zr", 0.9761, 0.2453, 0.164], ["O", 0.697, 0.8403, 0.7108], ["Lu", 0.2367, 0.7076, 0.064], ["Zr", 0.6921, 0.9274, 0.3491], ["O", 0.0768, 0.3255, 0.0042], ["O", 0.8161, 0.3356, 0.8736], ["Lu", 0.2943, 0.3452, 0.0053], ["Zr", 0.9229, 0.7337, 0.1799], ["O", 0.7339, 0.7624, 0.4424], ["Zr", 0.9136, 0.2007, 0.5037], ["O", 0.7445, 0.6114, 0.6351], ["O", 0.1604, 0.5579, 0.8778], ["O", 0.6172, 0.4909, 0.1391], ["O", 0.2503, 0.3335, 0.7921], ["O", 0.4091, 0.834, 0.6675], ["O", 0.0071, 0.2863, 0.6677], ["Zr", 0.371, 0.9931, 0.5457], ["O", 0.7762, 0.0542, 0.4632], ["Lu", 0.3114, 0.6727, 0.757], ["O", 0.0145, 0.7605, 0.3642], ["O", 0.2659, 0.528, 0.6175], ["O", 0.2696, 0.6828, 0.2694], ["Zr", 0.7127, 0.0098, 0.0415], ["Zr", 0.1384, 0.5497, 0.3319], ["O", 0.6968, 0.8031, 0.9602], ["O", 0.3097, 0.4538, 0.3694], ["O", 0.0731, 0.1203, 0.4311], ["O", 0.571, 0.4347, 0.3779], ["Zr", 0.5759, 0.7367, 0.5831], ["O", 0.3313, 0.0378, 0.3525], ["O", 0.5595, 0.9343, 0.5022], ["Zr", 0.1113, 0.4477, 0.701], ["Zr", 0.809, 0.7067, 0.8115], ["O", 0.1313, 0.1117, 0.1868], ["Zr", 0.6591, 0.3591, 0.9983], ["O", 0.276, 0.0622, 0.6986], ["O", 0.8477, 0.2478, 0.3139], ["O", 0.1899, 0.8466, 0.8461], ["O", 0.808, 0.8946, 0.1898], ["O", 0.6865, 0.5511, 0.8824], ["O", 0.4114, 0.7405, 0.9259], ["O", 0.3672, 0.5342, 0.0797], ["Zr", 0.0928, 0.9339, 0.6891], ["Lu", 0.2498, 0.2437, 0.3554], ["O", 0.0926, 0.362, 0.2811], ["Zr", 0.5702, 0.6689, 0.01], ["O", 0.068, 0.8519, 0.1282], ["O", 0.472, 0.6465, 0.4461], ["O", 0.4888, 0.3139, 0.9138], ["O", 0.7578, 0.0475, 0.8499], ["O", 0.9101, 0.6828, 0.9841], ["O", 0.2941, 0.9128, 0.1029], ["O", 0.5151, 0.0718, 0.7097], ["Zr", 0.8991, 0.6622, 0.5063], ["O", 0.9598, 0.7712, 0.6709], ["O", 0.4914, 0.597, 0.6889], ["Lu", 0.3893, 0.9481, 0.8543], ["O", 0.0737, 0.0647, 0.8388], ["O", 0.8574, 0.409, 0.1155], ["O", 0.9275, 0.0983, 0.0313], ["Zr", 0.4066, 0.2382, 0.7375], ["O", 0.9263, 0.0372, 0.6523], ["O", 0.3641, 0.2592, 0.5413], ["O", 0.5441, 0.7259, 0.1895], ["O", 0.1974, 0.8917, 0.5273], ["Zr", 0.7528, 0.4225, 0.3061], ["Zr", 0.4385, 0.4647, 0.5385], ["O", 0.857, 0.5846, 0.3096], ["O", 0.5585, 0.3615, 0.6655], ["Zr", 0.1283, 0.0118, 0.017], ["Zr", 0.9786, 0.4942, 0.9735], ["Zr", 0.9113, 0.1651, 0.82], ["O", 0.0705, 0.586, 0.141], ["Lu", 0.1437, 0.9362, 0.3266], ["O", 0.5834, 0.0165, 0.2235], ["O", 0.6933, 0.1997, 0.0874], ["O", 0.7693, 0.2146, 0.662], ["O", 0.0479, 0.5345, 0.5119], ["Zr", 0.7476, 0.4142, 0.692], ["O", 0.5274, 0.0106, 0.989], ["O", 0.2979, 0.1166, 0.9662], ["O", 0.9316, 0.5243, 0.7745], ["Zr", 0.6981, 0.026, 0.6536], ["O", 0.8167, 0.4035, 0.5041]]}, "structure_after_r2scan": {"lattice_angstrom": [[10.347, -0.128, 0.008], [-0.128, 10.43, -0.079], [0.008, -0.079, 10.338]], "sites_fractional": [["Zr", 0.4146, 0.0687, 0.1456], ["O", 0.3677, 0.2534, 0.1806], ["Zr", 0.4571, 0.5633, 0.2617], ["Zr", 0.9757, 0.2447, 0.1625], ["O", 0.6993, 0.8382, 0.7124], ["Lu", 0.2379, 0.7102, 0.0689], ["Zr", 0.6875, 0.9203, 0.345], ["O", 0.0758, 0.3266, 0.0019], ["O", 0.8173, 0.3366, 0.8741], ["Lu", 0.2951, 0.346, 0.005], ["Zr", 0.9199, 0.7306, 0.1815], ["O", 0.7359, 0.7624, 0.4438], ["Zr", 0.9118, 0.1961, 0.5006], ["O", 0.7471, 0.6085, 0.6324], ["O", 0.1579, 0.5602, 0.8767], ["O", 0.6174, 0.4916, 0.1393], ["O", 0.2527, 0.3372, 0.7913], ["O", 0.4076, 0.8326, 0.6667], ["O", 0.0045, 0.2884, 0.6677], ["Zr", 0.3727, 0.9892, 0.5436], ["O", 0.7766, 0.047, 0.4615], ["Lu", 0.3104, 0.6737, 0.7586], ["O", 0.0144, 0.7661, 0.3631], ["O", 0.2633, 0.5307, 0.6143], ["O", 0.2719, 0.6824, 0.2723], ["Zr", 0.715, 0.0099, 0.0424], ["Zr", 0.1385, 0.5491, 0.3337], ["O", 0.6983, 0.802, 0.96], ["O", 0.3097, 0.4542, 0.3676], ["O", 0.0751, 0.1223, 0.4324], ["O", 0.5702, 0.4333, 0.3785], ["Zr", 0.5778, 0.7354, 0.5848], ["O", 0.3367, 0.044, 0.3534], ["O", 0.5589, 0.9273, 0.5017], ["Zr", 0.1103, 0.4493, 0.7008], ["Zr", 0.8088, 0.7041, 0.8128], ["O", 0.1283, 0.1129, 0.1865], ["Zr", 0.6584, 0.3602, 0.9971], ["O", 0.277, 0.0634, 0.6965], ["O", 0.8468, 0.241, 0.3098], ["O", 0.1895, 0.8541, 0.8494], ["O", 0.8072, 0.8905, 0.1889], ["O", 0.6842, 0.5507, 0.8821], ["O", 0.4104, 0.7448, 0.9295], ["O", 0.3695, 0.5366, 0.0775], ["Zr", 0.0941, 0.9405, 0.6892], ["Lu", 0.2492, 0.2442, 0.3551], ["O", 0.0922, 0.3622, 0.2824], ["Zr", 0.5687, 0.6683, 0.01], ["O", 0.0645, 0.8501, 0.1242], ["O", 0.4748, 0.6439, 0.4465], ["O", 0.4866, 0.3128, 0.913], ["O", 0.7567, 0.047, 0.8495], ["O", 0.9046, 0.6758, 0.988], ["O", 0.2907, 0.9167, 0.1173], ["O", 0.515, 0.0735, 0.7048], ["Zr", 0.9024, 0.6734, 0.5069], ["O", 0.9618, 0.7751, 0.6758], ["O", 0.49, 0.5977, 0.692], ["Lu", 0.3919, 0.9499, 0.8516], ["O", 0.0738, 0.0693, 0.8402], ["O", 0.8563, 0.4066, 0.1168], ["O", 0.9237, 0.0958, 0.0318], ["Zr", 0.4064, 0.2401, 0.7347], ["O", 0.9266, 0.0373, 0.6523], ["O", 0.3595, 0.2684, 0.542], ["O", 0.5492, 0.7266, 0.1924], ["O", 0.1972, 0.8936, 0.5241], ["Zr", 0.7534, 0.4171, 0.3076], ["Zr", 0.4385, 0.4649, 0.5394], ["O", 0.8563, 0.5819, 0.3135], ["O", 0.5602, 0.3638, 0.6646], ["Zr", 0.1281, 0.0099, 0.0157], ["Zr", 0.9763, 0.4924, 0.9739], ["Zr", 0.9109, 0.1663, 0.8205], ["O", 0.0695, 0.5861, 0.1427], ["Lu", 0.1488, 0.9366, 0.3199], ["O", 0.5879, 0.0208, 0.2238], ["O", 0.6875, 0.2014, 0.0831], ["O", 0.7683, 0.2107, 0.6629], ["O", 0.0433, 0.5405, 0.5119], ["Zr", 0.7521, 0.4114, 0.6886], ["O", 0.5281, 0.0062, 0.9901], ["O", 0.2996, 0.1121, 0.9677], ["O", 0.9308, 0.524, 0.7738], ["Zr", 0.6994, 0.0226, 0.6531], ["O", 0.8154, 0.3913, 0.501]]}, "run_times": ["r²SCAN and HSE06 on the channel's crystal in our DFT code (4 atoms): 11 s on 16 vCPUs (Intel Xeon).", "melt, quench and vibrations of the glass with PET-MAD, 6 runs (87 atoms): 1,240 to 1,305 s each on 4 vCPUs (AMD EPYC).", "r²SCAN relaxation of the glass in our DFT code, 6 runs (87 atoms): 275 to 957 s each on 16 vCPUs (Intel Xeon).", "levels of the glass in our DFT code, once with HSE06 and twice with dielectric-dependent PBE0, 6 runs (87 atoms): 251 to 501 s each on 16 vCPUs (Intel Xeon).", "melt and quench of the insulator on the channel with PET-MAD, 10 runs (293 atoms): 653 to 1,608 s each on 16 vCPUs (AMD EPYC, Intel Xeon).", "r²SCAN relaxation of the stack in our DFT code, 10 runs (383 atoms): 479 to 1,152 s each on 16 vCPUs (Intel Xeon)."]}